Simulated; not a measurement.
{"formula": "Ag3PdSc3O8", "space_group": "C2/m", "property": "Bader charges", "method": {"name": "r²SCAN, with Bader's analysis of the density", "program": "our DFT code", "known_error": "In our tests on over 100 crystals, our DFT code's and VASP's mean charges of an element differed by 0.01 e in the median, and by about 0.3 e at most, in perchlorates, where our DFT code's match a calculation with all the electrons."}, "notes": ["Sites are numbered by element in the order of the structure's list, and are given only where an element's atoms differ by 0.05 e or more.", "A Bader charge is not an oxidation state: in a salt it's usually smaller, and in an alloy it also counts how the atoms share the space.", "Our own script averages the atoms' charges, and gives any maximum of the density on a bond between two like atoms of a non-metal or metalloid to those atoms.", "The remaining notes are on the crystal's structure and ground state.", "r²SCAN puts Cu's and Ag's filled d levels too high, so such a compound's gap is typically 0.8 to 1.5 eV too narrow, and can close."], "structure": {"cell": {"a": 10.95, "b": 6.285, "c": 7.523, "beta": 124.53}, "sites": [["Ag", "2a", 0, 0, 0], ["Ag", "4e", 0.25, 0.25, 0], ["Pd", "2d", 0, 0.5, 0.5], ["Sc", "2c", 0, 0, 0.5], ["Sc", "4f", 0.25, 0.25, 0.5], ["O", "4i", 0.0998, 0, 0.3344], ["O", "4i", 0.4004, 0, 0.6601], ["O", "8j", 0.1451, 0.2582, 0.6685]], "relaxed_in": "r²SCAN", "starting_structure": "a calculated one from the Alexandria database"}, "values": {"mean_charges_e": {"Ag": 0.58, "Pd": 1.45, "Sc": 2.09, "O": -1.18}, "charges_of_unlike_sites_e": {"O1": -1.31, "O2": -1.15, "O3": -1.13}, "mean_basin_volumes_Å3": {"Ag": 22.5, "Pd": 11.3, "Sc": 8.4, "O": 13.7}}, "ground_state": {"method": "r²SCAN", "program": "our DFT code", "energy_above_hull_meV_per_atom": 70, "magnetic_order": "none"}, "run_times": {"this_property": ["Our DFT code, r²SCAN single point with Bader charges (15 atoms, 180 k-points): 31 s on 4 vCPUs (AMD EPYC)."]}}